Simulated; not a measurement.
{"formula": "ScZr3Co8", "space_group": "R3m", "property": "magnetic ground state among collinear orders", "method": {"name": "r²SCAN", "program": "dft", "known_error": "On metals of V to Ni other than oxides and halides in our tests, it told rightly whether a magnet has a net moment or is an antiferromagnet in 82 of 96, made strong magnets' net moments 14% too large on average, and gave moments to 13 of 22 that have no magnetic order. Its competing phases and elements may have used any of our builds. Put on one zero, their energies agreed within 0.13 meV per atom in nine of ten, but about one magnetic run in fifty ended in another state."}, "notes": ["The moments are spins alone, and a site's is that within a sphere whose radius is about 0.4 of its atom's shortest bond.", "A label such as Zr1 counts that element's sites, in the structure's order.", "The polarisation is averaged over about 0.1 eV.", "Moments that are too large can reverse the polarisation's sign, as they do in iron.", "r²SCAN puts the magnetic metals Cr, Fe and Co too low in energy beside many of their compounds, so one that has been made can seem unstable, most of all where that element is among its competing phases.", "In our tests r²SCAN made most magnetic metals' net moments too large, a few by over half. A weak moment can be several times too large, and even a large one may not be real."], "caution": "Some of these results are doubtful; see the notes after them.", "structure": {"cell": {"a": 4.896, "c": 24}, "sites": [["Sc", "3a", 0, 0, 0], ["Zr", "3a", 0, 0, 0.1241], ["Zr", "3a", 0, 0, 0.5013], ["Zr", "3a", 0, 0, 0.6271], ["Co", "3a", 0, 0, 0.3133], ["Co", "3a", 0, 0, 0.8131], ["Co", "9b", 0.1665, 0.8335, 0.3966], ["Co", "9b", 0.1668, 0.8332, 0.8963]], "relaxed_in": "r²SCAN", "starting_structure": "a calculated one from the Alexandria database"}, "values": {"magnetic_order": "ferromagnetic", "kind_of_order_is_decided_in_this_method": true, "net_moment_μB_per_formula_unit": 7.76, "magnetisation_T": 0.54, "site_moments_μB": {"Sc": -0.35, "Zr1": -0.39, "Zr2": -0.36, "Zr3": -0.38, "Co1": 1.4, "Co2": 1.34, "Co3": 1.38, "Co4": 1.37}, "spin_polarisation_at_fermi_level_percent": 1, "list_of_orders": [{"order": "parallel spins", "energy_meV_per_magnetic_atom": 0}, {"order": "spins opposed in none of the Co2–Co3 pairs at 2.45 Å, all of the Co2–Co4 pairs at 2.45 Å, none of the Co1–Co3 pairs at 2.45 Å and none of the Co1–Co4 pairs at 2.46 Å", "energy_meV_per_magnetic_atom": 29}, {"order": "spins opposed in all of the Co2–Co3 pairs at 2.45 Å, none of the Co2–Co4 pairs at 2.45 Å, none of the Co1–Co3 pairs at 2.45 Å and none of the Co1–Co4 pairs at 2.46 Å", "energy_meV_per_magnetic_atom": 32}]}, "ground_state": {"method": "r²SCAN", "program": "dft", "energy_above_hull_meV_per_atom": 23}, "notes_on_the_results": {"notes": ["By their coarse meshes of k-points, the list's energies can be several meV off.", "The opposed moments on Sc and Zr are too small to count in the order's name, and over 0.5 μB they would make it ferrimagnetic.", "This is the lowest state found from 20 collinear starts. The list's distances and energies, per Co, are from rougher runs with fewer k-points, on the structure relaxed from parallel spins. With the two compared states relaxed and with the full k-points, the best other state of short period (spins opposed in none of the Co2–Co3 pairs at 2.45 Å, all of Co2–Co4 at 2.45 Å, none of Co1–Co3 at 2.45 Å and all of Co1–Co4 at 2.46 Å) lies 44 meV per Co higher. An order that turns over less often, as with two layers up and two down, or unevenly, as with one spin in four, lies closer to parallel spins, at +28 meV per Co with the full k-points, but isn't counted as the best other state. At least one more order whose period is longer than the shortest in its direction lies closer too, and isn't counted either. The list leaves out further states, from +36 up."]}}